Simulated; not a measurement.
{"material": "amorphous SiO₂/largely crystalline HfO₂ with an oxide layer of 75% La and 25% Tl", "family": "dipole layers between amorphous silica and largely crystalline hafnia", "design": {"dopant": "Tl", "codopant": "La", "share": 75}, "added_cations_1e14_per_cm2": {"La": 5.44, "Tl": 1.81}, "method": "Learned potentials made this structure. NEP89 quenched the two films, and PET-MAD relaxed them, and then, with every mass set to 25 u, melted the middle of the stack at 5000 K, held it at 3200 K for 4.5 ps, cooled it to 1400 K in 9 ps and then to 100 K, and relaxed it. r²SCAN at 500 eV (PAW, Γ point, dipole correction) then relaxed it for up to 12 steps, towards 0.12 eV/Å. Atoms tagged 0 stayed where the potentials put them, and those tagged 2 moved as one body. The undoped stacks' and crystalline oxides' values were calculated beforehand in the DFT code, with the same PAW files. A threshold shift is the vacuum step of a blank, which is the same stack with a layer of HfO₂, less this stack's.", "check_against_measurements": "This method missed its check: for six elements, differences between mean shifts were 0.32 V off, where 0.25 was allowed and predicting no change gives 0.44. That supports a large change's direction, and not its size. The other quantities are unchecked. No measured shift was compared for Tl.", "limits": "There is no silicon channel, gate metal or fixed charge, and the layer was put at the interface by hand. The potentials have no explicit long-range electrostatics. PET-MAD's energies favour large dipoles more than r²SCAN's do, so it probably exaggerates differences between layers. The slab's free faces can set its gap. The melt's height is fixed by an assumed volume for each oxide, which the added thickness mostly repeats.", "note": "This is one small glass. Its step scatters from glass to glass by 0.6 to 1.2 V, depending on the layer, so only the mean of many is a prediction. A state's shares are as the DFT code divides it among the atoms, and another division would give other shares.", "zero_of_the_shifts": "The blank only adds HfO₂ to HfO₂, which should shift nothing, yet its vacuum step lies 0.26 ± 0.05 V from that of the stack with no layer, for an unknown cause. So the zero of these shifts is unsure by about that much, and those from the blank were mostly more negative than the measured ones.", "threshold_shift_of_all_cells_V": {"mean": -0.825, "standard_error": 0.069, "cells": 127, "mean_from_the_stack_with_no_layer": -0.556}, "r2SCAN": {"vacuum_step_hafnia_less_silica_eV": 0.632, "slab_gap_eV": 2.891, "highest_filled_state_shares": {"O": 0.96, "Si": 0.0, "Hf": 0.04, "La": 0.0, "Tl": 0.0}, "lowest_empty_state_shares": {"O": 0.41, "Si": 0.01, "Hf": 0.05, "La": 0.12, "Tl": 0.41}, "threshold_shift_V": -1.517, "largest_force_left_eV_per_angstrom": 0.111, "dopants": {"La": {"effective_coordination_number": 5.61, "oxygen_bond_angstrom": 2.439, "share_of_its_oxygens_on_Si": 0.32, "share_of_its_oxygens_on_Hf": 0.68}, "Tl": {"effective_coordination_number": 3.73, "oxygen_bond_angstrom": 2.712, "share_of_its_oxygens_on_Si": 0.57, "share_of_its_oxygens_on_Hf": 0.43}}, "Si_O_Si_bridges": 43, "oxygens_on_one_Si": 10, "O_O_bonds": 0}, "structure_from_the_learned_potentials": {"cell_angstrom": [10.5, 10.5, 29.0], "elements": "O Si O O O O Si O O O Si O O Si O O Si Si Si O O Si O O O Si Si O Si O O O Si O O Si Si O O Si O Si O Si O O O O Si Si O O Si O O Si O O Si O O O O O O O Si O O O Si O O O Hf O O O O O Hf O O Hf O O Hf O O O Hf O O O Hf O O O Hf O Hf O O O O O O O O O O O Hf O O Hf Hf Hf O O Hf O O Hf Hf Hf Hf Hf Hf Hf O O O Hf Hf Hf O O O O O O Hf O La La O O O O La O O O O Tl O La La Tl La O", "tags": "010010001011001101110100101100110100100110001000000100100001011101101111112212221112112212212112212111222112122222112122222121222111111121111212111111111111111111", "positions_angstrom": [[7.891, 5.193, 6.227], [9.27, 2.026, 10.548], [6.822, 0.282, 7.957], [1.609, 0.13, 7.907], [2.276, 1.311, 9.966], [0.536, 1.276, 5.786], [8.693, 3.921, 6.891], [8.406, 7.182, 7.928], [3.32, 7.316, 10.098], [0.491, 7.145, 7.821], [8.848, 4.758, 9.963], [7.875, 1.834, 9.754], [2.058, 3.404, 5.277], [9.74, 7.282, 8.867], [9.704, 6.115, 9.986], [6.99, 8.887, 9.876], [4.563, 2.6, 8.166], [2.515, 8.018, 11.299], [1.869, 3.641, 18.597], [7.393, 4.937, 10.599], [5.439, 8.671, 7.66], [10.163, 8.453, 11.382], [3.94, 5.146, 5.138], [1.858, 6.798, 5.548], [2.92, 4.902, 9.634], [4.308, 0.776, 5.837], [5.957, 5.646, 10.726], [0.97, 7.43, 11.558], [6.03, 9.64, 8.811], [7.02, 7.79, 5.754], [6.637, 9.503, 12.434], [3.827, 0.632, 12.006], [7.302, 1.797, 8.223], [9.97, 8.633, 9.762], [4.41, 7.724, 5.392], [0.564, 7.515, 6.224], [7.094, 8.353, 11.421], [9.622, 7.086, 5.596], [4.414, 2.258, 5.088], [3.598, 3.881, 10.718], [9.431, 1.389, 11.985], [1.221, 1.483, 8.71], [6.127, 2.892, 8.263], [3.434, 6.524, 5.874], [0.647, 6.302, 15.407], [3.928, 3.719, 7.211], [5.436, 10.142, 5.48], [4.317, 1.161, 7.429], [8.194, 6.815, 6.348], [3.628, 3.622, 5.622], [8.135, 2.38, 6.939], [2.344, 9.509, 10.696], [0.884, 2.815, 6.206], [3.536, 6.479, 7.484], [10.293, 1.501, 9.399], [1.424, 10.497, 6.286], [8.848, 4.271, 8.452], [2.868, 0.084, 5.549], [5.616, 8.594, 6.043], [9.614, 3.619, 10.808], [0.703, 9.109, 5.967], [4.884, 4.653, 11.446], [2.617, 3.427, 11.888], [4.75, 10.262, 9.648], [10.112, 3.799, 6.118], [4.192, 2.717, 9.736], [3.742, 6.173, 9.038], [1.507, 2.741, 7.722], [5.348, 5.947, 9.251], [8.652, 7.977, 11.851], [3.443, 0.216, 10.499], [3.158, 8.07, 12.774], [0.128, 0.855, 17.691], [2.54, 7.214, 17.715], [9.992, 0.669, 22.382], [8.245, 10.053, 22.095], [8.033, 10.4, 18.02], [6.493, 9.731, 23.907], [8.243, 7.33, 21.903], [8.24, 2.08, 21.896], [2.062, 5.615, 16.57], [6.516, 10.451, 15.24], [5.831, 3.362, 19.587], [4.742, 8.584, 23.484], [3.362, 3.423, 19.241], [6.44, 6.045, 20.223], [1.241, 8.585, 23.488], [1.241, 4.807, 22.098], [1.302, 9.354, 16.47], [4.741, 10.054, 22.093], [8.241, 3.331, 23.482], [6.691, 7.944, 17.462], [8.242, 4.805, 22.096], [1.616, 2.676, 14.439], [6.183, 9.939, 17.159], [2.993, 2.038, 23.852], [2.996, 7.29, 23.86], [3.026, 6.082, 20.294], [6.492, 5.918, 22.387], [3.043, 0.795, 20.298], [9.802, 9.72, 16.898], [5.001, 5.271, 17.859], [4.74, 4.806, 22.097], [6.488, 7.29, 23.855], [6.491, 2.039, 23.85], [9.336, 8.753, 15.101], [1.622, 9.072, 19.275], [4.738, 7.331, 21.9], [4.736, 10.002, 18.554], [4.74, 2.08, 21.896], [9.988, 2.037, 23.855], [1.241, 10.055, 22.095], [2.991, 0.669, 22.381], [1.238, 7.333, 21.906], [0.059, 9.571, 12.485], [8.245, 1.429, 19.523], [8.243, 8.583, 23.486], [5.386, 6.708, 16.278], [2.99, 9.731, 23.908], [1.238, 2.082, 21.898], [4.74, 3.331, 23.482], [9.993, 9.73, 23.911], [9.989, 7.288, 23.864], [1.354, 7.036, 19.658], [9.991, 5.921, 22.39], [1.208, 0.769, 19.472], [1.24, 3.333, 23.484], [6.494, 0.668, 22.38], [2.99, 5.921, 22.389], [6.484, 3.596, 17.678], [4.434, 8.716, 16.229], [1.33, 5.195, 18.513], [6.478, 0.812, 20.186], [4.736, 5.078, 19.798], [2.984, 9.249, 17.703], [4.675, 1.559, 19.415], [6.491, 4.479, 23.91], [5.657, 1.762, 17.487], [2.517, 0.148, 14.551], [9.858, 0.495, 20.253], [6.997, 5.069, 16.357], [9.991, 4.478, 23.912], [1.473, 1.348, 16.011], [2.99, 4.479, 23.912], [8.067, 7.643, 19.6], [8.594, 6.674, 15.853], [8.225, 2.974, 18.33], [9.537, 7.909, 17.723], [1.972, 3.45, 16.932], [10.22, 0.688, 15.171], [8.477, 10.495, 13.74], [3.684, 5.832, 15.452], [10.026, 6.496, 20.185], [0.827, 2.713, 19.323], [6.498, 7.232, 14.8], [0.652, 4.671, 12.997], [2.647, 0.817, 17.706], [1.254, 8.459, 14.38], [1.552, 1.304, 12.642], [4.114, 3.479, 14.282], [4.758, 9.578, 13.881], [6.176, 7.02, 11.552]]}, "structure_after_r2SCAN": {"cell_angstrom": [10.5, 10.5, 29.0], "elements": "O Si O O O O Si O O O Si O O Si O O Si Si Si O O Si O O O Si Si O Si O O O Si O O Si Si O O Si O Si O Si O O O O Si Si O O Si O O Si O O Si O O O O O O O Si O O O Si O O O Hf O O O O O Hf O O Hf O O Hf O O O Hf O O O Hf O O O Hf O Hf O O O O O O O O O O O Hf O O Hf Hf Hf O O Hf O O Hf Hf Hf Hf Hf Hf Hf O O O Hf Hf Hf O O O O O O Hf O La La O O O O La O O O O Tl O La La Tl La O", "tags": "010010001011001101110100101100110100100110001000000100100001011101101111112212221112112212212112212111222112122222112122222121222111111121111212111111111111111111", "positions_angstrom": [[7.891, 5.193, 6.227], [9.265, 2.033, 10.524], [6.822, 0.282, 7.957], [1.609, 0.13, 7.907], [2.276, 1.307, 9.954], [0.536, 1.276, 5.786], [8.693, 3.921, 6.891], [8.406, 7.182, 7.928], [3.312, 7.293, 10.102], [0.491, 7.145, 7.821], [8.838, 4.757, 9.963], [7.866, 1.839, 9.747], [2.058, 3.404, 5.277], [9.74, 7.282, 8.867], [9.687, 6.116, 9.977], [6.987, 8.864, 9.851], [4.563, 2.6, 8.166], [2.458, 8.002, 11.268], [1.6, 3.682, 18.55], [7.377, 4.909, 10.589], [5.439, 8.671, 7.66], [10.117, 8.456, 11.355], [3.94, 5.146, 5.138], [1.858, 6.798, 5.548], [2.898, 4.882, 9.606], [4.308, 0.776, 5.837], [5.937, 5.619, 10.711], [0.912, 7.427, 11.486], [6.03, 9.64, 8.811], [7.02, 7.79, 5.754], [6.576, 9.489, 12.384], [3.8, 0.592, 11.995], [7.302, 1.797, 8.223], [9.934, 8.655, 9.732], [4.41, 7.724, 5.392], [0.564, 7.515, 6.224], [7.059, 8.334, 11.399], [9.622, 7.086, 5.596], [4.414, 2.258, 5.088], [3.565, 3.874, 10.711], [9.414, 1.388, 11.953], [1.221, 1.483, 8.71], [6.127, 2.892, 8.263], [3.434, 6.524, 5.874], [0.374, 6.303, 15.374], [3.928, 3.719, 7.211], [5.436, 10.142, 5.48], [4.317, 1.161, 7.429], [8.194, 6.815, 6.348], [3.628, 3.622, 5.622], [8.135, 2.38, 6.939], [2.326, 9.487, 10.639], [0.884, 2.815, 6.206], [3.536, 6.479, 7.484], [10.282, 1.507, 9.37], [1.424, 10.497, 6.286], [8.848, 4.271, 8.452], [2.868, 0.084, 5.549], [5.616, 8.594, 6.043], [9.611, 3.618, 10.793], [0.703, 9.109, 5.967], [4.857, 4.641, 11.432], [2.576, 3.43, 11.87], [4.747, 10.259, 9.636], [10.112, 3.799, 6.118], [4.185, 2.718, 9.729], [3.729, 6.155, 9.038], [1.507, 2.741, 7.722], [5.334, 5.914, 9.233], [8.615, 7.953, 11.81], [3.429, 0.193, 10.488], [3.057, 8.044, 12.755], [-0.102, 0.902, 17.645], [2.256, 7.27, 17.612], [9.725, 0.694, 22.284], [7.978, 10.078, 21.997], [7.788, 10.447, 17.969], [6.226, 9.756, 23.809], [7.976, 7.354, 21.805], [7.973, 2.104, 21.798], [1.812, 5.638, 16.525], [6.383, 10.468, 15.187], [5.575, 3.404, 19.475], [4.475, 8.608, 23.386], [3.095, 3.457, 19.181], [6.183, 6.081, 20.108], [0.974, 8.61, 23.39], [0.974, 4.831, 22.0], [1.065, 9.463, 16.401], [4.474, 10.078, 21.994], [7.974, 3.355, 23.384], [6.438, 8.0, 17.357], [7.976, 4.829, 21.997], [1.441, 2.719, 14.385], [5.962, 10.022, 17.107], [2.726, 2.063, 23.753], [2.73, 7.314, 23.762], [2.769, 6.134, 20.196], [6.225, 5.943, 22.288], [2.791, 0.816, 20.211], [9.551, 9.797, 16.836], [4.694, 5.31, 17.758], [4.473, 4.83, 21.998], [6.222, 7.315, 23.757], [6.224, 2.063, 23.751], [9.167, 8.816, 15.013], [1.352, 9.125, 19.199], [4.471, 7.355, 21.802], [4.491, 10.048, 18.485], [4.473, 2.104, 21.797], [9.721, 2.062, 23.756], [0.974, 10.079, 21.997], [2.724, 0.694, 22.282], [0.972, 7.357, 21.807], [0.004, 9.571, 12.455], [7.974, 1.522, 19.488], [7.976, 8.607, 23.388], [5.109, 6.764, 16.212], [2.724, 9.756, 23.81], [0.971, 2.106, 21.8], [4.473, 3.355, 23.383], [9.726, 9.754, 23.813], [9.722, 7.312, 23.766], [1.086, 7.08, 19.587], [9.724, 5.945, 22.291], [0.938, 0.82, 19.44], [0.973, 3.357, 23.386], [6.227, 0.692, 22.282], [2.724, 5.945, 22.29], [6.212, 3.634, 17.579], [4.16, 8.768, 16.155], [1.081, 5.235, 18.468], [6.216, 0.852, 20.097], [4.472, 5.124, 19.712], [2.737, 9.307, 17.668], [4.406, 1.598, 19.341], [6.224, 4.503, 23.811], [5.41, 1.788, 17.384], [2.305, 0.173, 14.496], [9.572, 0.531, 20.166], [6.701, 5.152, 16.262], [9.724, 4.502, 23.813], [1.248, 1.388, 15.982], [2.723, 4.503, 23.813], [7.797, 7.712, 19.523], [8.316, 6.775, 15.773], [7.949, 3.013, 18.215], [9.283, 7.976, 17.628], [1.701, 3.483, 16.886], [9.955, 0.812, 15.159], [8.348, 10.58, 13.692], [3.392, 5.902, 15.356], [9.757, 6.538, 20.09], [0.545, 2.76, 19.26], [6.157, 7.324, 14.689], [0.539, 4.67, 13.117], [2.417, 0.87, 17.65], [1.121, 8.442, 14.387], [1.506, 1.297, 12.619], [3.975, 3.581, 14.265], [4.681, 9.496, 13.854], [6.155, 6.995, 11.526]]}, "run_times": ["melt and quench of 2 cells with the learned potential PET-MAD, 64 runs (162 atoms): 4,202 to 8,250 s each on 4 vCPUs (AMD EPYC).", "r²SCAN relaxation, 127 runs (162 atoms): 141 to 1,299 s each on 16 vCPUs (AMD EPYC, Intel Xeon).", "HSE06 single point, 4 runs (162 atoms): 503 to 770 s each on 16 vCPUs (AMD EPYC, Intel Xeon)."]}